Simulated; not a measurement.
{"what": "Modifying a surface, as before an etch: added HBr, on bare monoclinic HfO₂(-111)", "coverage": "2 HBr molecules in the cell, which is 1.5 per nm², or 2/3 for each (1×1) cell of the unreconstructed face", "series": "The coverage changes, through 1, 2, 4, 7, 9 and 14 in the cell.", "method": "Plane-wave PAW DFT in our DFT code, with a smooth cutoff centred on 570 eV, a Γ-centred 2×2 mesh, a dipole correction, and Gaussian smearing of 0.02 eV, extrapolated to zero. Slabs and gases were relaxed in r²SCAN+rVV10. RPBE, rev-vdW-DF2 and HSE06 are single points on the r²SCAN+rVV10 structures and lattice, and of those only rev-vdW-DF2 has dispersion. The cell keeps the untreated lattice, so a modified layer can be strained. Energies have no zero-point, thermal or spin–orbit terms, and none is a barrier. Each slab's energy had a search for lower electronic states, spin-polarised ones included (a lighter one in HSE06). Each gas is the lowest of a few shapes, in each functional's own lowest spin, which needn't be the measured ground state.", "starting_surface": "Hf₃₆O₇₂, over 131.0 Å². The slab was cut from the bulk crystal, with 3 trilayers, of which the lowest is held. Its back is bare and relaxed.", "search": "Basin hopping with short anneals, on the learned potentials PET-MAD-XS and PET-MAD-S (1.6), which have no spin, tried 4,834 structures, with the added atoms on the surface, in its bonds and beneath it. The lowest structures on like materials, at a lower coverage (repeated at other sites) and with other added elements were also tried here, first on a learned potential. The structure shown was missed by this coverage's own search, and made by repeating a lower coverage's changes at other sites. The surface's own atoms could move, but none was added or lost. A structure didn't count if a molecule had come off (but for a hydride that hydrogen bonds hold), if two like added atoms had bonded, if one lay among the held atoms, or if it stood over 6 Å above the starting top. DFT calculated 17 of them and relaxed 14, with PET-MAD-S choosing the optimiser's steps. The lowest in this cell needn't be the real surface's form, nor one that it can reach.", "known_errors": "This surface's values haven't been checked against measurements. On elemental metals, r²SCAN+rVV10 overbound 14 measured adatoms by a mean 12% of their bonds (0.41 eV), and RPBE erred by 5%. Against nine measured enthalpies of reactions among main-group gases, the bare electronic energies were off by a mean 2% (0.16 eV) in r²SCAN+rVV10, 8% in RPBE, 5% in rev-vdW-DF2 and 2% in HSE06. Against four of tungsten's fluorides, which also lack spin–orbit coupling, r²SCAN+rVV10 overbound by a mean 7% (0.9 eV). Removal energies haven't been checked against measurements, and aren't etch rates. They can jump by several eV between coverages, with how well the hole heals. Of about 1,600 whose remaining atoms another calculation also reached, a fifth were over 10% lower with the rest in its lowest known form. RPBE's removal energies can be far below the others'. In one test each on Si, TiN and HfO₂, relaxing the slabs in RPBE at its own volume raised them by 1, 5 and 19% (up to 0.65 eV), which closed under a fifth of that difference. A second search, twice as hard and from another seed, ended over 0.05 eV a cell above or below the first in 3 of 78 plain overlayers, and in 33 of 76 rebuilt layers. Those 33 differed by a median 3% of the mean reaction energy (0.04 eV), and four by over 10%. On the same structures and one k-point, VASP differed from our DFT code by a mean 0.7% in both 173 reaction energies (0.01 eV) and 100 removal energies (0.03 eV).", "lowest_structure_in_r²SCAN+rVV10": "The added atoms lie on the surface, and break none of its back bonds. Still whole: 0 of the 2 HBr.", "reaction_energies_eV (negative is downhill)": [{"reaction": "HBr(g) → HBr(surface, split or whole)", "mean_from_the_starting_surface": {"r²SCAN+rVV10": -2.31, "RPBE": -1.27, "rev-vdW-DF2": -1.98, "HSE06": -1.92}, "methods_on_its_sign": "they agree", "mean_from_1_to_2_in_the_cell": {"r²SCAN+rVV10": -2.31, "RPBE": -1.26, "rev-vdW-DF2": -1.98, "HSE06": -1.92}}], "taking_off_an_atom": {"about": "The energy to take one atom of the surface into the gas, alone or with ligands from within 5 Å. PET-MAD-S ranked up to 12 unlike atoms that have enough within that reach, mostly with only their own and the nearest others, and DFT relaxed what the easiest of those left behind. That had no further search, so each value is an upper bound on its reaction's energy in this cell. A lone atom was taken from a modified site. Bonds and moves are net changes, since a like atom can drop into the hole. Only these products were tried.", "from_this_surface": [{"leaves_as": "H₂O(g)", "its_unpaired_electrons_in_r²SCAN+rVV10": 0, "energy_eV": {"r²SCAN+rVV10": 3.03, "RPBE": 2.0, "rev-vdW-DF2": 2.72, "HSE06": 2.67}, "methods_on_the_sign": "they agree", "bonds_cut": {"Hf–O": 3, "O–H": 2}, "net_bonds_gained_by_the_rest": {"Hf–Br": 1}, "its_ligands": "It had none of its 2 ligands, and took 2 from other atoms.", "atoms_tried": 3, "largest_move_of_the_rest_Å": 2.63, "with_the_rest_in_its_lowest_known_form": {"about": "Another calculation reached a lower structure of the remaining atoms, as the surface with O replaced by 2 Br (1 in the cell). Getting there from this one may take several hops, which weren't calculated.", "energy_eV": {"r²SCAN+rVV10": 2.13, "RPBE": 1.22, "rev-vdW-DF2": 1.85, "HSE06": 1.77}}}]}, "the_modified_layer": {"about": "All in r²SCAN+rVV10, as means over each group. For the surface's own atoms, two numbers are the values before and after the modification. Bonds are judged by distance. A back bond joins two of the starting surface's atoms, other than H and terminal groups, and counts as broken once it's 25% longer or another atom has gone into it. ICOHP (more negative for a stronger covalent bond, and not a bond energy) and the bond order ICOBI come from our DFT code's own, still provisional projection, and compare only between bonds of the same elements. Bader's charges are left out where their basins are in doubt. Löwdin's depend on the projection, and show only trends.", "added_atoms": [{"atoms": "2 Br, bonded to 1 Hf", "height_over_those_Å": 2.46, "Bader_charge_e": -0.7, "Löwdin_charge_e": -0.4, "Br–Hf": {"length_Å": 2.727, "ICOHP_eV": -3.28, "ICOBI": 0.56}}, {"atoms": "2 H, bonded to 1 O", "height_over_those_Å": 0.73, "Bader_charge_e": 0.6, "Löwdin_charge_e": 0.41, "H–O": {"length_Å": 0.965, "ICOHP_eV": -9.17, "ICOBI": 0.77}}], "lowest_and_highest_added_atom_over_the_starting_top_Å": [0.79, 1.13], "mean_distance_to_the_nearest_like_added_atom_Å": {"H": 6.75, "Br": 6.69}, "the_surface's_atoms": [{"atoms": "2 Hf, bonded to 1 Br of the added atoms", "rise_Å": 0.12, "Bader_charge_e": [2.69, 2.67], "change_of_Löwdin_charge_e": -0.08, "back_bonds_an_atom": {"before": 6.0, "kept": 6.0}, "kept_back_bonds": {"to": "O", "length_Å": [2.098, 2.147], "ICOHP_eV": [-4.89, -4.34], "ICOBI": [0.603, 0.528]}}, {"atoms": "2 O, bonded to 1 H of the added atoms", "rise_Å": 0.07, "Bader_charge_e": [-1.25, -1.3], "change_of_Löwdin_charge_e": -0.05, "back_bonds_an_atom": {"before": 2.0, "kept": 2.0}, "kept_back_bonds": {"to": "Hf", "length_Å": [1.968, 2.153], "ICOHP_eV": [-7.0, -4.39], "ICOBI": [0.949, 0.524]}}], "broken_back_bonds_in_the_cell": 0}, "levels_eV": {"about": "The edges are the highest filled and lowest empty levels on the mesh, from the vacuum over the top face. The whole slab's are often states of its untreated back, so the upper half's take only levels with a third or more of their weight above about the starting slab's middle, and can jump by 1 eV or more as a level crosses that share. They are a thin slab's, which may be surface states, and aren't the bulk's ionisation energy or electron affinity.", "edges": {"r²SCAN+rVV10": {"before": {"whole_slab": [-6.84, -2.36], "upper_half": [-6.84, -2.36]}, "after": {"whole_slab": [-6.99, -2.62], "upper_half": [-6.99, -2.62]}}, "HSE06": {"before": {"whole_slab": [-7.53, -1.91], "upper_half": [-7.53, -1.91]}, "after": {"whole_slab": [-7.52, -2.19], "upper_half": [-7.52, -2.19]}}}, "rise_of_the_vacuum_level_over_the_held_atoms'_potential": {"r²SCAN+rVV10": 0.24, "RPBE": 0.28, "rev-vdW-DF2": 0.21, "HSE06": 0.25}}, "other_structures": {"others_that_r²SCAN+rVV10_relaxed_to_within_0.01_to_0.2_eV_a_cell": 3, "some_with_other_sites_or_bonds (which needn't be the next lowest)": [{"r²SCAN+rVV10_energy_above_this_one_eV_a_cell": 0.54, "added_atoms": "2 H bonded to 1 O; 1 Br bonded to 1 Hf; 1 Br bonded to 2 Hf. Broken bonds of the surface's own: 1."}]}, "structure": {"about": "Relaxed in r²SCAN+rVV10, in Cartesian Å, and without its 63 deepest atoms.", "cell": [[11.87, 0.0, 0.0], [-4.945, 11.033, 0.0], [0.0, 0.0, 28.0]], "added": ["Br 2.37 6.82 11.91", "Br -3.19 10.55 11.90", "H 0.99 9.26 11.58", "H 0.31 1.95 11.57"], "others": ["O 1.05 9.89 10.86", "O 0.36 2.57 10.83", "O 6.62 6.31 10.79", "O -2.33 5.35 10.29", "O 3.97 9.10 10.25", "O 3.33 1.72 10.22", "O 9.53 1.65 10.22", "O -1.51 8.90 10.04", "O 4.07 5.21 10.01", "O 5.77 1.44 9.92", "Hf 5.07 7.18 9.92", "Hf -0.59 10.86 9.86", "O 6.38 8.89 9.86", "O 0.12 5.14 9.85", "Hf -1.25 3.54 9.79", "Hf 4.54 3.25 9.57", "O 6.55 3.79 9.57", "Hf -1.10 6.91 9.55", "Hf 5.16 10.62 9.55", "Hf -3.57 9.40 9.45", "Hf 2.05 5.71 9.44", "Hf 7.67 5.52 9.35", "Hf 7.63 2.00 9.32", "O 0.18 0.20 9.28", "O 0.85 7.52 9.27", "Hf 2.18 9.07 9.21", "Hf 1.52 1.74 9.21", "O -3.18 7.40 8.86", "O 2.41 3.70 8.84", "O 8.06 0.02 8.81", "O -2.33 10.95 8.63", "O 3.26 7.27 8.62", "O 8.89 3.57 8.59", "O 0.47 10.19 8.32", "O 6.03 6.48 8.29", "O -0.20 2.82 8.28", "O 4.52 2.89 7.62", "O -1.15 6.50 7.61", "O 5.13 10.20 7.60", "O -3.97 9.29 7.28", "O 1.63 5.61 7.27", "O 7.23 1.94 7.27", "O 1.78 1.83 7.06", "O 2.43 9.19 7.05", "O 8.02 5.53 7.05"]}, "run_times": ["r²SCAN+rVV10 relaxation of the starting surface in our DFT code, with other functionals' single points (108 atoms): 774 s on 16 vCPUs (AMD EPYC).", "r²SCAN+rVV10 relaxations of a gas in our DFT code, with other functionals' single points, 2 runs (2 to 3 atoms): 320 to 800 s each on 8 vCPUs (AMD EPYC).", "relaxations with the treatment undone, on the learned potential PET-MAD-S (1.6): 42 s on 16 vCPUs (AMD EPYC 9755).", "HSE06 single points in our DFT code, from r²SCAN+rVV10's states (108 atoms): 64 s on one H200.", "basin hopping on the learned potentials PET-MAD-XS and PET-MAD-S (1.6), 2 runs (112 atoms): 1,008 to 1,225 s each on 16 vCPUs (AMD EPYC).", "r²SCAN+rVV10 relaxations of a coverage's candidates in our DFT code, with other functionals' single points, 2 runs (112 atoms): 1,785 to 3,907 s each on 16 vCPUs (AMD EPYC, Intel Xeon Platinum 8488C).", "relaxations with a learned potential, and not DFT, 3 runs (112 atoms): 2 s each on one shared H100.", "r²SCAN+rVV10 relaxations of the surfaces that products leave behind, in our DFT code, with other functionals' single points (109 atoms): 2,173 s on 16 vCPUs (Intel Xeon Platinum 8488C).", "HSE06 single points in our DFT code, from r²SCAN+rVV10's states (112 atoms): 125 s on one H100."]}